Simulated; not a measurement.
{"formula": "Ba3SiO", "space_group": "Imma", "property": "surface energy and band edges", "of": {"face": "(1 2 1)", "termination": "2 Ba, with Ba at 1.28 Å beneath it as cut"}, "method": {"name": "r²SCAN+rVV10 on a slab, with HSE06 for the band edges that are marked so", "program": "dft", "known_error": "In our tests on ten faces, ionisation energies were on average 0.4 eV off in HSE06 and 0.8 in r²SCAN, and up to 1.1 and 1.7 too low (MgO), and seven faces' affinities 0.3 and 0.4 eV off on average, and up to 0.9 and 1.2; the surface energy is untested."}, "notes": ["The slab is bare and stoichiometric. A learned potential (PET-OMat) chose its cut and starting positions, from which r²SCAN+rVV10 relaxed it, with its middle held. A reconstruction may have been missed."], "caution": "Some of these results are doubtful; see the notes after them.", "structure": {"cell": {"a": 7.521, "b": 10.699, "c": 7.541}, "sites": [["Ba", "4e", 0, 0.25, 0.0781], ["Ba", "8g", 0.25, 0.5404, 0.25], ["Si", "4e", 0, 0.25, 0.5104], ["O", "4a", 0, 0, 0]], "relaxed_in": "r²SCAN+rVV10", "starting_structure": "a guess, made by putting other elements into another crystal's structure, and relaxing or resizing it with learned potentials", "slab": {"atoms": 50, "thickness_A": 18.9, "surface_cell": {"a": 7.55, "b": 10.65, "gamma": 89.9}}}, "values": {"surface_energy_J_per_m2": 0.59, "ionisation_energy_eV": 1.59, "electron_affinity_eV": 1.42, "ionisation_energy_hse06_eV": 1.52, "electron_affinity_hse06_eV": 1.19, "gap_at_face_eV": 0.17, "tensile_surface_stress_averaged_over_directions_N_per_m": 0.7, "outer_atoms_move_out_from_slab_middle_A": {"Ba": -0.25}}, "ground_state": {"method": "r²SCAN+rVV10", "program": "dft", "energy_above_hull_meV_per_atom": 0, "magnetic_order": "none"}, "notes_on_the_results": {"notes": ["The ionisation energy lies outside the usual range, so it may be wrong.", "The surface stress isn't converged with thickness: a thinner slab gives 0.5 N/m.", "The cut breaks 5.0 Ba–O (2.70 to 2.74 Å) and 2.5 Ba–Si (3.44 Å) bonds per nm², besides 10.0 Ba–Si (3.82 to 4.13 Å) contacts, for the two new faces together.", "The remaining notes are on the crystal's structure and ground state.", "In r²SCAN+rVV10, a gap as narrow as this crystal's is often half the real one, or less."]}, "run_times": {"this_property": ["The learned potential PET-OMat, first guess at the structure, which DFT may not use (10 atoms): 13 s on 4 vCPUs (AMD EPYC).", "The learned potential PET-OMat, screening and relaxations of candidate slabs, 3 runs (at most 128 atoms): from 84 s (1 face) to 3.5 min (12 faces) on 16 vCPUs, summing to 7.0 min.", "r²SCAN+rVV10 relaxation in a fixed cell, 12 runs (cell with vacuum): from 27 s (30 atoms, 9 k-points, 6 steps) to 2.3 min (80 atoms, 6 k-points, 7 steps) on 16 vCPUs, summing to 15 min.", "r²SCAN+rVV10 single point, 19 runs: from 10 s (30 atoms, 6 k-points, cell with vacuum) to 3.6 min (60 atoms, 40 k-points, cell with vacuum) on 16 vCPUs, summing to 17 min.", "r²SCAN+rVV10 single point, 2 runs (10 atoms): 23 s (96 k-points) and 24 s (108 k-points) on 4 vCPUs (Intel Xeon).", "r²SCAN+rVV10 single point with band energies, 2 runs (12 k-points, bands at 17 k-points, cell with vacuum): 1.7 min (50 atoms) and 5.3 min (80 atoms) on 16 vCPUs (Intel Xeon).", "r²SCAN+rVV10 single point with band energies, 2 runs (10 atoms, bands at 1 k-point): 11 s (48 k-points) and 12 s (4×4×4 k-mesh) on 4 vCPUs (Intel Xeon).", "HSE06 single point (10 atoms, 48 k-points): 18 s on 16 vCPUs (AMD EPYC).", "HSE06 single point with band energies, 2 runs (10 atoms, 48 k-points, bands at 4 k-points): 22 to 24 s each on 16 vCPUs (AMD EPYC).", "HSE06 single point, 3 runs (30 atoms, cell with vacuum): from 40 s (9 k-points) to 83 s (6 k-points) on 16 vCPUs, summing to 2.9 min.", "Together these used 13 vCPU-hours.", "These runs were for 5 cuts of its faces together."]}}